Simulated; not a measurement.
{"formula": "YIn", "space_group": "P4/mmm", "property": "relaxed structure and formation energy", "method": {"name": "r²SCAN", "program": "dft", "known_error": "On alloys and other crystals with few anions or none in our tests, it missed measured formation enthalpies by 0.05 eV per atom and volumes by 1.5% on average. Its competing phases and elements may have used any of our builds. Put on one zero, their energies agreed within 0.13 meV per atom in nine of ten, but about one magnetic run in fifty ended in another state."}, "notes": ["A learned potential took the relaxation's first steps, and DFT finished it. No distortion of lower symmetry was looked for, except any that an order of spins or orbitals brings, so the crystal may be unstable against one.", "The hull is built from a list of measured and predicted phases of these elements, in the same method. Most of those were relaxed by a learned potential and then loosely by DFT, which in a few left the potential's cell as it was.", "In our tests the cohesive energies of 22 transition metals missed by 0.4 eV per atom on average, and a compound carries its elements' errors in proportion.", "The states at the Fermi level are averaged over about 0.1 eV.", "The formation energy is relative to hcp Y (ferromagnetic in r²SCAN, unlike the real metal; the moments lower that metal by about 40 meV per Y atom) and tetragonal In.", "The relaxed crystal is itself among the listed phases, one from the Materials Project."], "caution": "Some of these results are doubtful; see the notes after them.", "values": {"formation_energy_eV_per_atom": -0.613, "energy_above_hull_meV_per_atom": 8, "cohesive_energy_eV_per_atom": 3.87, "band_gap_eV": 0.0, "states_at_fermi_level_per_eV_per_atom": 0.53, "unenhanced_sommerfeld_coefficient_mJ_per_K2_per_mol_of_atoms": 1.25, "density_g_per_cm3": 6.42, "volume_Å3_per_atom": 26.36, "magnetic_order": "antiferromagnetic", "kind_of_order_is_decided_in_this_method": true, "net_moment_μB_per_formula_unit": 0.0, "dimensions_of_bonding": 3, "is_polar": false, "nearest_neighbours_Å": {"Y–In": 3.29}, "neighbours": {"Y": "8 In at 3.29 Å and 4 Y at 3.47 Å [cuboctahedron]", "In": "8 Y at 3.29 Å and 4 In at 3.47 Å [cuboctahedron]"}, "lowest_mixture_of_other_formulas": [{"formula": "Y3In2", "space_group": "I4/mcm", "share_of_atoms": 0.556, "formation_energy_eV_per_atom": -0.592, "structure_is_by_analogy": true}, {"formula": "Y3In5", "space_group": "Pnma", "share_of_atoms": 0.444, "formation_energy_eV_per_atom": -0.621, "structure_is_from": "the Materials Project"}], "energy_above_that_mixture_meV_per_atom": -8}, "measured": ["Measured on YIn (Pm-3m): volume 27.65 Å³/atom (diffraction)."], "structure": {"cell": {"a": 3.467, "c": 4.386}, "sites": [["Y", "1a", 0, 0, 0], ["In", "1d", 0.5, 0.5, 0.5]], "relaxed_in": "r²SCAN", "before_relaxation": {"source": "a calculated one from the Materials Project", "space_group": "P4/mmm", "cell": {"a": 3.542, "c": 4.195}, "sites": [["Y", "1a", 0, 0, 0], ["In", "1d", 0.5, 0.5, 0.5]]}}, "notes_on_the_results": {"notes": ["The crystal lies 8 meV per atom above another structure of this formula, one built by analogy with a form of YAl, in space group Cmcm. That structure has a formation energy of −0.621 eV per atom and 28.3 Å³ per atom, and is listed with 4 atoms in its primitive cell. On its own mesh of k-points, that structure's gap is zero in r²SCAN.", "Another structure of this formula, a measured one (COD 1539397) in space group Pm-3m, lies 9 meV per atom above the crystal.", "DFT often gives a metal weak moments that the real one lacks, so this one's may not be real."]}, "run_times": {"relaxation_and_ground_state": ["The learned potential PET-MAD, first guess at the structure, which DFT may not use (2 atoms): 9 s on 4 vCPUs (AMD EPYC).", "r²SCAN single point, 12 runs: from 3 s (2 atoms, 192 k-points, spin-polarised) to 7 s (8 atoms, 400 k-points, spin-polarised, light settings) on 4 vCPUs (AMD EPYC), summing to 53 s.", "r²SCAN relaxation (2 atoms, 1,568 k-points, spin-polarised, 5 steps): 11 s on 4 vCPUs (AMD EPYC).", "r²SCAN relaxation, 2 runs (spin-polarised): 15 s (4 atoms, 1,960 k-points, 5 steps) and 18 s (2 atoms, 3,920 k-points, 4 steps) on 16 vCPUs (Intel Xeon).", "r²SCAN single point with band energies (4 atoms, 1,960 k-points, bands at 205 k-points, spin-polarised): 10 s on 16 vCPUs (Intel Xeon).", "Together these used 16 vCPU-minutes."]}}